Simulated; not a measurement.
{"formula": "Ba3Zn9Al2", "space_group": "Immm", "property": "electric field gradients and quadrupole couplings", "method": {"name": "r²SCAN", "program": "dft", "known_error": "In our tests on 74 crystals, 83 quadrupole couplings of various elements lay typically 10% from the measured ones, and within 25% four times in five, though small ones can be far off."}, "notes": ["The gradients are for atoms at rest. Vzz is the tensor's principal value of largest size. A coupling is the size of eQVzz/h, for the isotope's tabulated quadrupole moment Q (Stone, IAEA, INDC(NDS)-0833, 2021). A site's number counts its element's sites in the structure's order."], "caution": "Some of these results are doubtful; see the notes after them.", "values": {"sites": {"Ba1": {"Vzz_1e21_V_per_m2": -4.74, "asymmetry": 0.53, "isotope": "137Ba", "quadrupole_coupling_size_MHz": 27.1, "highest_NQR_line_MHz": 14.1}, "Ba2": {"Vzz_1e21_V_per_m2": 2.94, "asymmetry": 0.51, "isotope": "137Ba", "quadrupole_coupling_size_MHz": 16.8, "highest_NQR_line_MHz": 8.75}, "Zn1": {"Vzz_1e21_V_per_m2": -0.95, "asymmetry": 0.48, "isotope": "67Zn", "quadrupole_coupling_size_MHz": 2.81, "highest_NQR_line_MHz": 0.809}, "Zn2": {"Vzz_1e21_V_per_m2": 7.37, "asymmetry": 0.09, "isotope": "67Zn", "quadrupole_coupling_size_MHz": 21.7, "highest_NQR_line_MHz": 6.51}, "Zn3": {"Vzz_1e21_V_per_m2": 7.62, "asymmetry": 0.35, "isotope": "67Zn", "quadrupole_coupling_size_MHz": 22.5, "highest_NQR_line_MHz": 6.59}, "Al": {"Vzz_1e21_V_per_m2": -0.6, "asymmetry": 1.0, "isotope": "27Al", "quadrupole_coupling_size_MHz": 2.12, "highest_NQR_line_MHz": 0.562}}}, "structure": {"cell": {"a": 4.494, "b": 8.947, "c": 15.962}, "sites": [["Ba", "2a", 0, 0, 0], ["Ba", "4i", 0, 0, 0.2749], ["Zn", "2d", 0.5, 0, 0.5], ["Zn", "8l", 0, 0.2957, 0.1137], ["Zn", "8l", 0, 0.3514, 0.3691], ["Al", "4h", 0, 0.1615, 0.5]], "relaxed_in": "r²SCAN", "starting_structure": "a guess, made by putting other elements into a known structure and scaling its cell"}, "ground_state": {"method": "r²SCAN", "program": "dft", "energy_above_hull_meV_per_atom": 96, "magnetic_order": "none"}, "notes_on_the_results": {"notes": ["By Löwdin's projections, Al's p orbital along the axis of Vzz holds 0.92 electrons, and the two across it 1.05 each on average. These counts move charge from anions to cations, so they compare only between sites with like neighbours, and to about 0.03 electron. In our tests an imbalance of under 0.2 electron followed the gradient poorly.", "At Ba1, Ba2, Zn1, Zn2 and Zn3, a coarser mesh of k-points may change the gradient by up to a quarter, or by 0.04 × 10²¹ V/m² where it is small.", "Where the asymmetry is near 1, Vzz's sign and axis say little.", "The remaining notes are on the crystal's structure and ground state.", "The crystal's relaxation moved far from the starting structure.", "Started from a learned potential's guess instead, DFT relaxes the crystal into another form, with space group Immm and 22.49 Å³ per atom, which is 10 meV per atom lower, and which the energy above the hull doesn't count."]}, "run_times": {"this_property": ["r²SCAN single point with electric field gradients, 2 runs (14 atoms): 15 s (288 k-points) and 33 s (648 k-points) on 16 vCPUs (Intel Xeon).", "r²SCAN single point (14 atoms, 288 k-points): 34 s on 16 vCPUs (Intel Xeon).", "Together these used 22 vCPU-minutes."]}}